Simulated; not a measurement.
{"formula": "GdPu2H8", "space_group": "Immm", "property": "electric field gradients and quadrupole couplings", "method": {"name": "r²SCAN", "program": "dft", "known_error": "In our tests on 74 crystals, none a known magnet or with a U, 83 quadrupole couplings lay typically 10% from the measured ones, but small ones can be far off, and in four salts with nearly degenerate d orbitals Fe's Mössbauer splittings were mostly 1.6 to 3 times too large."}, "notes": ["The gradients are for atoms at rest. Vzz is the tensor's principal value of largest size. A coupling is the size of eQVzz/h, for the isotope's tabulated quadrupole moment Q (Stone, IAEA, INDC(NDS)-0833, 2021). A site's number counts its element's sites in the structure's order.", "Spin–orbit coupling is left out, which can move the gradients at and beside Gd and Pu. In our tests it moved some heavy elements' by next to nothing, and Bi's in Bi₂Se₃ by over half.", "The gradient at Gd is less sure than the known error says: in our tests on three metals, Gd's was 0.4 to 1.6 times the measured one.", "Our tests had no ²H.", "The remaining notes are on the crystal's structure and ground state.", "A partly filled 5f shell has several states in r²SCAN, and a calculation can end in one that is up to 0.1 eV per atom above the lowest, with another gap and another ranking of the magnetic orders. In our tests, r²SCAN's volumes for metals with moments on plutonium ran from 6% too small to 10% too large.", "The ground state's moments on plutonium are the spins alone, without the orbital moments that spin–orbit coupling brings. The real moments on plutonium, and their order, may be quite different, and in many such metals they vanish.", "DFT can miss strong correlation in the 5f bands of plutonium, so the real states at the Fermi level may be quite different.", "r²SCAN can give a metal moments that are too large, or that the real one lacks, and can choose the wrong order."], "values": {"sites": {"Gd": {"Vzz_1e21_V_per_m2": 8.36, "asymmetry": 0.26, "Vzz_axis": "along a", "isotope": "155Gd", "quadrupole_coupling_size_MHz": 257, "highest_NQR_line_MHz": 130}, "Pu": {"Vzz_1e21_V_per_m2": null}, "H1": {"Vzz_1e21_V_per_m2": 0.11, "asymmetry": 0.68, "isotope": "2H", "quadrupole_coupling_size_MHz": 0.0073, "highest_NQR_line_MHz": 0.0068}, "H2": {"Vzz_1e21_V_per_m2": 0.03}, "H3": {"Vzz_1e21_V_per_m2": -0.19, "asymmetry": 0.43, "isotope": "2H", "quadrupole_coupling_size_MHz": 0.013, "highest_NQR_line_MHz": 0.011}}}, "structure": {"cell": {"a": 3.765, "b": 5.273, "c": 11.261}, "sites": [["Gd", "2a", 0, 0, 0], ["Pu", "4i", 0, 0, 0.3246], ["H", "4h", 0, 0.2339, 0.5], ["H", "4j", 0.5, 0, 0.1729], ["H", "8l", 0, 0.2617, 0.1547]], "relaxed_in": "r²SCAN", "starting_structure": "a guess, made by putting other elements into another crystal's structure, and relaxing or resizing it with learned potentials"}, "ground_state": {"method": "r²SCAN", "program": "dft", "energy_above_hull_meV_per_atom": 7, "magnetic_order": "antiferromagnetic"}, "notes_on_the_results": {"notes": ["In 10²¹ V/m², Vzz comes out as +11.6 (asymmetry 0.45) at Pu. That isn't given as a value, since the f shell may be partly filled, and this calculation can't be relied on for which of its orbitals are filled.", "At H1, H2 and H3, a coarser mesh of k-points may change the gradient by up to a quarter, or by 0.04 × 10²¹ V/m² where it is small.", "At H2 the asymmetry comes out as 0.73, and 2H's coupling and highest NQR line as 0.002 and 0.0019 MHz. Only Vzz is given as a value, and it shows only that the gradient is near zero, since in a metal so small a one may be mostly the k-mesh's noise.", "The gradients are those of the magnetic state, whose order, uneven filling of the orbitals or slight distortion can give a site a gradient or an asymmetry that the structure's symmetry forbids. Where it makes a site's atoms differ, the largest is given. Vzz runs from −0.03 to +0.03 at H2. An NQR line leaves out the hyperfine field of that order, which would split it.", "The remaining notes are on the crystal's structure and ground state.", "Spin–orbit coupling takes the ground state's density of states at the Fermi level from 0.30 to 0.41 per eV per atom."]}, "run_times": {"this_property": ["r²SCAN single point with electric field gradients, 2 runs (22 atoms, spin-polarised): 1.7 min (420 k-points) and 3.0 min (864 k-points) on 16 vCPUs (Intel Xeon)."]}}